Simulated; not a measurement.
{"formula": "YZrRu2", "space_group": "P4/mmm", "property": "Mössbauer parameters", "of": {"nucleus": "99Ru"}, "method": {"name": "r²SCAN", "program": "dft", "known_error": "In our tests its isomer shifts missed 11 measured ones by 0.06 mm/s on average, of a range of 1.9."}, "notes": ["The parameters are for atoms at rest. Velocities are for the γ ray of 89.4 keV. The coupling is eQVzz, for the excited level's tabulated quadrupole moment Q of +231 mb (Stone, IAEA, INDC(NDS)-0833, 2021).", "The isomer shift is against Ru metal, from the density at the nucleus by a straight line that is fitted to the measured shifts of 11 sites. Four of those are complex ions, which we calculated in salts of our own choice. We haven't compared this nucleus's calculated couplings with measured ones.", "Where the asymmetry is near 1, the signs and Vzz's axis say little."], "structure": {"cell": {"a": 4.703, "c": 3.311}, "sites": [["Y", "1a", 0, 0, 0], ["Zr", "1c", 0.5, 0.5, 0], ["Ru", "2e", 0, 0.5, 0.5]], "relaxed_in": "r²SCAN", "starting_structure": "a calculated one from the Open Quantum Materials Database"}, "values": {"sites": {"Ru": {"isomer_shift_mm_per_s": -0.13, "quadrupole_coupling_mm_per_s": -0.07, "Vzz_1e21_V_per_m2": -0.89, "asymmetry": 0.84, "Vzz_axis": "at right angles to c"}}}, "ground_state": {"method": "r²SCAN", "program": "dft", "energy_above_hull_meV_per_atom": 47, "magnetic_order": "none"}, "notes_on_the_results": {"notes": ["By Löwdin's projections, Ru's d orbitals hold 7.49 electrons, and dxy + dx²−y² − (dxz + dyz)/2 − dz² is +0.09, with z along the axis of Vzz. These counts move charge from anions to cations, so they compare only between sites with like neighbours, and to about 0.03 electron. A positive imbalance makes Vzz more positive, but uneven p orbitals, which aren't counted, often outweigh it.", "The remaining notes are on the crystal's structure and ground state.", "The crystal lies 47 meV per atom above another structure of this formula, one from OQMD in space group P4/mmm too but with its atoms arranged differently."]}, "run_times": {"this_property": ["r²SCAN single point with electric field gradients (4 atoms, 13,294 k-points): 20 s on 16 vCPUs (Intel Xeon).", "r²SCAN single point with electric field gradients (4 atoms, 5,408 k-points): 37 s on 4 vCPUs (Intel Xeon).", "r²SCAN single point (4 atoms, 2,744 k-points): 31 s on 4 vCPUs (Intel Xeon).", "Together these used 9.9 vCPU-minutes."]}}